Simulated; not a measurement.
{"fragment": "CH2C(CH2)NCHC", "formula": "C5H5N", "face": "δ-Ni₂Si(100)", "about": "Part of a network of reactions for the thermal atomic layer deposition of Ni2Si on itself. The slab was cut from the crystal at rev-vdW-DF2's lattice (a = 5.016, b = 3.715, c = 7.040 Å), and is 6.9 Å thick, with its lowest 44% of atoms held and Ni outermost. In rev-vdW-DF2 it had the lowest surface energy, by only 1 to 3%, of 57 endings of 9 low-index faces that aren't polar, each in its smallest cell, at chemical potentials midway between those of the film's equilibria with its two neighbouring solids. In rev-vdW-DF2's tests of this slab with Cl, CO and an adatom, a finer k-mesh than the energies' moved an energy of adsorption by up to 0.007 eV (0.5%), a wider cell (where the site was the same) by 0.009 eV (0.7%), and more held layers by 0.07 eV (5.0%), where the percentages are of those energies' mean size. The film is taken to be this form of the crystal, though it may grow in another, or be amorphous.", "method": "Plane-wave PAW DFT. rev-vdW-DF2 made the structures and vibrations, from starts that learned potentials proposed, and r²SCAN+rVV10, optB88-vdW and RPBE are single points on those structures. optB88-vdW is close kin to rev-vdW-DF2, so their agreement shows little, and RPBE has no dispersion, so it binds large fragments too weakly. A star marks what is adsorbed. Each fragment is alone in its cell on a clean face, where a film that grows is crowded and rough. Energies are electronic, with no zero-point energy unless they say so. The slab is Ni48Si24, with its lowest 32 atoms held, in a cell of 1.05 nm² by 22.5 Å, with a dipole correction. Its k-mesh is 2×2 shifted for structures and 3×3 for energies, which are extrapolated from a Gaussian smearing of 0.2 eV. Each energy had a search for lower electronic states. rev-vdW-DF2's also tested for a magnet, and the other methods have spin only where it found one. Free molecules and solids were relaxed in rev-vdW-DF2 too, in cells and meshes of their own, and each method has one cutoff for them and the slab. Atoms count as bonded within 1.22 times the sum of their covalent radii plus 0.1 Å, and hollows of different stacking aren't told apart. Wavenumbers are with the slab held still, so by the reduced mass the stretch of a bond to one of its atoms is too low, by up to about half where that atom is much the lighter.", "search": "The learned potential PET-MAD relaxed 112 starts, which were made by docking it at random sites. It then tried 96 changes to the lowest. Another learned potential relaxed 144 more starts. DFT relaxed 5 of the proposed structures.", "known_errors": ["Against 9 binding energies of H, O and small molecules on Ru, Rh and Ir, derived from measurements, the mean absolute error was 0.33 eV (29% of the mean size) in rev-vdW-DF2, 0.49 (43%) in r²SCAN+rVV10, 0.33 (29%) in optB88-vdW and 0.29 (25%) in RPBE. In rev-vdW-DF2, all of them were too strong. RPBE's error is mostly that of NH₃ and two alkanes, which it binds too weakly or not at all. In rev-vdW-DF2, 7 differences between them of over 0.2 eV (0.61 on average) were 25% off, and 100% had the right sign. So rev-vdW-DF2 missed our pass mark (0.2 eV and 25%, with differences under 50% off and 85% right in sign). Trends between faces are barely tested. No measured case had a halogen, a precursor or a large ligand, or was on Mo or a compound.", "A random 75 early fragments were searched again, about three times as hard and from another seed. In rev-vdW-DF2 that found a state over 0.1 eV lower (3% of a mean formation energy) in 6 of them, by at most 0.8 eV. The larger ones among them had had about 50 to 65 starts on PET-MAD, where later ones have 112."], "first_starts_that_became_something_else_on_PET-MAD": {"cyclo[C(CH2)CH2CCHN]*": 5, "cyclo[C(NCHC)CH2CH2]*": 4, "CH2C(CH2)NCCH*": 2, "cyclo[CCHN(C(CH2)2)]*": 1}, "formation_energy_eV": {"reaction": "5 CH4(g) + NH3(g) → CH2C(CH2)NCHC* + 9 H2(g)", "rev-vdW-DF2": 6.13, "r²SCAN+rVV10": 6.76, "optB88-vdW": 6.14, "RPBE": 8.36, "range": "2.23 eV, 33% of their mean size (0.63 eV without RPBE)", "signs": "agree"}, "in_rev-vdW-DF2": {"bonded": "C to 3 Ni and 1 Si; N to 1 Si; C to 1 Ni (×3)", "bonds_to_the_slab_Å": {"C1–Si(s)": [1.88], "C1–Ni(s)": [1.96, 1.99, 2.14], "N4–Si(s)": [1.89], "C5–Ni(s)": [2.19], "C6–Ni(s)": [2.02], "C9–Ni(s)": [2.02]}, "own_bonds_Å": {"C1–C2": 1.43, "C2–N4": 1.34, "N4–C5": 1.44, "C5–C6": 1.48, "C5–C9": 1.41}, "bader_charge_e": -1.74, "bader_charges_e": {"C1": -1.02, "C2": 0.49, "N4": -1.37, "C5": 0.25, "C6": -0.15, "C9": -0.13}, "work_function_eV": {"clean": 4.95, "with_it": 4.35}, "d_band_centre_of_the_bonded_atoms_when_clean_eV": -1.52, "largest_move_of_a_slab_atom_Å": 0.78, "poses_and_their_eV_above_it_on_the_structures_mesh": [["C to 3 Ni and 1 Si; N to 1 Si; C to 1 Ni (×3)", 0.0], ["C to 3 Ni and 1 Si; C to 1 Ni (×2)", 0.16], ["C to 2 Ni and 1 Si; N to 1 Ni; C to 1 Ni (×3)", 0.37], ["C to 2 Ni and 1 Si; C to 1 Ni (×3); N to 1 Ni", 0.48], ["C to 2 Ni and 1 Si; N to 2 Ni; C to 1 Ni (×3)", 0.7]], "structure_Å": "C1 0.00 0.00 0.15; C2 0.68 0.69 1.20; H3 0.16 1.13 2.06; N4 2.01 0.84 1.09; C5 2.73 1.95 1.64; C6 2.03 3.24 1.79; H7 1.05 3.14 2.27; H8 2.65 3.96 2.36; C9 4.07 1.71 2.03; H10 4.39 0.68 2.20; H11 4.59 2.48 2.59; Ni(s) 0.54 0.64 -1.82; Si(s) -1.35 -1.31 0.10; Ni(s) -1.54 1.01 -0.60; Ni(s) 0.96 -1.47 -0.72; Si(s) 2.64 0.26 -0.60; Ni(s) 4.24 2.00 0.04; Ni(s) 1.59 4.22 0.08"}, "notes_on_the_results": {"doubts": ["It moves an atom of the slab by 0.78 Å, so it doesn't simply lie on the face as that was cut."]}, "run_times": ["a search for a fragment's poses with the learned potential PET-MAD (83 atoms): 813 s on 16 vCPUs (Intel Xeon).", "relaxations with a learned potential, and not DFT (83 atoms): 15 s on one shared H100.", "rev-vdW-DF2 relaxation of a slab, 6 runs (72 to 83 atoms): 23 to 312 s each on 16 vCPUs (AMD EPYC, Intel Xeon).", "rev-vdW-DF2 single point on a slab, with a search for lower electronic states, 3 runs (72 to 83 atoms): 21 to 208 s each on 16 vCPUs (AMD EPYC).", "r²SCAN+rVV10 single point on a slab, with a search for lower electronic states, 2 runs (72 to 83 atoms): 89 to 283 s each on 16 vCPUs (AMD EPYC).", "optB88-vdW single point on a slab, with a search for lower electronic states, 2 runs (72 to 83 atoms): 32 to 129 s each on 16 vCPUs (AMD EPYC, Intel Xeon).", "RPBE single point on a slab, with a search for lower electronic states, 2 runs (72 to 83 atoms): 26 to 53 s each on 16 vCPUs (AMD EPYC, Intel Xeon).", "rev-vdW-DF2 force constants of an adsorbate by finite differences in the DFT code, 2 runs (83 atoms): 384 to 503 s each on 16 vCPUs (AMD EPYC)."]}